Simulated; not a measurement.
{"formula": "C7H10AgN3O3", "space_group": "P-1", "property": "spin–orbit splittings at the band edges", "method": {"name": "r²SCAN with spin–orbit coupling", "program": "dft", "known_error": "In our tests on 11 semiconductors with no atom heavier than tellurium, r²SCAN's split-off energies were typically 5% under the measured ones (in Carrier and Wei, arXiv:cond-mat/0403409), while its gaps are usually too narrow, and its spin splittings have had only one test against measurement (Sakano et al., arXiv:1205.3005)."}, "notes": ["The bands, and so the gap, were made self-consistent with spin–orbit coupling, with no atom moved.", "The crystal has an inversion, which with time reversal keeps every level twofold, so no band's spins are split.", "Coordinates of k are in the reciprocal axes of the conventional cell.", "The remaining notes are on the crystal's structure and ground state.", "r²SCAN+rVV10 puts Cu's and Ag's filled d levels too high, so such a compound's gap is typically 0.6 to 1.1 eV too narrow, and can close."], "structure": {"cell": {"a": 7.521, "b": 7.652, "c": 8.076, "alpha": 95.46, "beta": 110.54, "gamma": 98.13}, "sites": [["Ag", "2i", 0.1506, 0.3985, 0.079], ["C", "2i", 0.0652, 0.8472, 0.6652], ["C", "2i", 0.0744, 0.9365, 0.2108], ["C", "2i", 0.0968, 0.0956, 0.3219], ["C", "2i", 0.2457, 0.9527, 0.7607], ["C", "2i", 0.2582, 0.1105, 0.8664], ["C", "2i", 0.2461, 0.8705, 0.1943], ["C", "2i", 0.3312, 0.7564, 0.3368], ["O", "2i", 0.2146, 0.4355, 0.6536], ["O", "2i", 0.3375, 0.5951, 0.9192], ["O", "2i", 0.4834, 0.6268, 0.7312], ["N", "2i", 0.1015, 0.1635, 0.8827], ["N", "2i", 0.196, 0.5888, 0.3152], ["N", "2i", 0.3454, 0.552, 0.769], ["H", "2i", 0.0498, 0.7214, 0.5832], ["H", "2i", 0.0653, 0.613, 0.3138], ["H", "2i", 0.2065, 0.7929, 0.0614], ["H", "2i", 0.2402, 0.1738, 0.3958], ["H", "2i", 0.2494, 0.527, 0.4241], ["H", "2i", 0.3754, 0.9098, 0.7573], ["H", "2i", 0.3569, 0.9859, 0.209], ["H", "2i", 0.3703, 0.8337, 0.4702], ["H", "2i", 0.3959, 0.1977, 0.9436], ["H", "2i", 0.4633, 0.7215, 0.3264]], "relaxed_in": "r²SCAN+rVV10", "starting_structure": "a measured one from the Crystallography Open Database"}, "values": {"r²SCAN_gap_without_the_coupling_eV": 2.6, "r²SCAN_gap_with_the_coupling_eV": 2.58, "valence_top_at": "Γ", "conduction_bottom_at": "near k = (0.21, 0.42, 0.04)", "valence_spin_splitting_meV": 0, "valence_spin_splitting_coefficient_α_eV_Å": 0, "conduction_spin_splitting_meV": 0, "conduction_spin_splitting_coefficient_α_eV_Å": 0}, "ground_state": {"method": "r²SCAN+rVV10", "program": "dft", "energy_above_hull_meV_per_atom": 353, "magnetic_order": "none"}, "notes_on_the_results": {"notes": ["Without the coupling, neither edge is a threefold level that lies clear of the other bands, so no split-off energy is given.", "The remaining notes are on the crystal's structure and ground state.", "Its volume ends 6% smaller than in the measured structure from which it began. The calculation leaves out thermal and zero-point expansion."]}, "run_times": {"this_property": ["r²SCAN single point, 2 runs (48 atoms): 8 s (3×3×3 k-mesh) and 20 s (100 k-points) on 16 vCPUs (AMD EPYC).", "r²SCAN single point with band energies, 2 runs (48 atoms, 3×3×3 k-mesh): 11 s (bands at 15 k-points) and 20 s (bands at 117 k-points) on 16 vCPUs (AMD EPYC).", "r²SCAN+SOC single point with band energies (48 atoms, 3×3×3 k-mesh, with a search for the band edges over many further k-points): 32 s on 16 vCPUs (AMD EPYC).", "Together these used 24 vCPU-minutes."]}}